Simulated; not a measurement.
{"formula": "YSF", "space_group": "C2/m", "property": "orbital make-up of the electronic states", "method": {"name": "r²SCAN, with Löwdin's projections of the states", "program": "our DFT code", "known_error": "In our tests on 61 crystals, our DFT code and VASP agreed within 0.05 eV on a centre and 1 point on a share nine times in ten, but another choice of orbitals often changes a share by 10 to 60% of itself, and typically moves a centre by 0.1 eV, or by 0.3 for an early metal's d and 0.7 for a metal's p."}, "notes": ["Our DFT code projects the states on free atoms' orbitals, made orthogonal by Löwdin's method, and our own script averages over energy, so counts and shares are approximate.", "A shell's centre is the mean energy of the middle 80% of its filled states, over all its element's atoms, and its marks are the means around their 10% and 90% points. Its count includes its share of the bonds, so a formally empty shell has one too.", "What a shell has below the lowest energy that is counted, as in the 2s bands of N, O and F, is left out, so its count can be short.", "Energies are from the valence-band top, and states are counted down to −12 eV. A shell may have gaps between its marks, so its centre is a mean and needn't be a level. Weight in a distant band can pull a mark far out, and the centre too.", "The shares of the highest filled and the lowest empty state are means over any states that are degenerate with them. Those within 0.3 eV can differ, since a flatter band nearby can outweigh that state.", "The rest of the states lies in shells that aren't named, such as most elements' outer s, or in no orbital, as between the atoms. Most metals' empty p shells aren't projected on, so their neighbours' counts and shares take in part of that weight.", "The d shell of Y is wide enough to take in part of the neighbours' states, so its weight in the filled states can be too high.", "The remaining notes are on the crystal's structure and ground state.", "The gap in r²SCAN is typically 20 to 30% too narrow, by our tests."], "caution": "The crystal's structure or ground state is in some doubt; see the notes after the results.", "values": {"filled_shells": {"Y 4d": {"electrons_per_atom": 1.4, "centre_eV": -3.49, "lower_mark_eV": -9.9, "upper_mark_eV": -0.7}, "S 3p": {"electrons_per_atom": 4.8, "centre_eV": -1.32, "lower_mark_eV": -2.4, "upper_mark_eV": -0.4}, "F 2p": {"electrons_per_atom": 5.6, "centre_eV": -5.27, "lower_mark_eV": -6.0, "upper_mark_eV": -4.3}}, "shares_within_0.3_eV_of_the_valence_band_top_percent": {"S 3p": 88, "Y 4d": 8, "F 2p": 1, "the rest": 3}, "shares_within_0.3_eV_of_the_conduction_band_bottom_percent": {"Y 4d": 85, "S 3p": 4, "F 2p": 2, "the rest": 8}, "shares_of_the_highest_filled_state_percent": {"S 3p": 90, "Y 4d": 8, "the rest": 1}, "shares_of_the_lowest_empty_state_percent": {"Y 4d": 84, "F 2p": 3, "S 3p": 1, "the rest": 12}}, "structure": {"cell": {"a": 9.191, "b": 3.932, "c": 6.689, "beta": 105.28}, "sites": [["Y", "4i", 0.199, 0, 0.2472], ["S", "4i", 0.109, 0, 0.8247], ["F", "4i", 0.3397, 0, 0.5886]], "relaxed_in": "r²SCAN", "starting_structure": "a calculated one from the Alexandria database"}, "ground_state": {"method": "r²SCAN", "program": "our DFT code", "energy_above_hull_meV_per_atom": 70, "magnetic_order": "none"}, "notes_on_the_results": {"notes": ["The remaining notes are on the crystal's structure and ground state.", "The crystal lies 70 meV per atom above another structure of this formula, one from the Materials Project in space group P4/nmm."]}, "run_times": {"this_property": ["Our DFT code, r²SCAN single point with density of states (6 atoms, 196 k-points, 2,304-point k-mesh for the density of states): 25 s on 16 vCPUs (Intel Xeon)."]}}